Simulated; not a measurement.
{"formula": "Ba2AlUS6", "space_group": "Fm-3m", "property": "refractive index and optical absorption", "method": {"name": "r²SCAN by independent particles, moved to HSE06's gap, without excitons, local fields, phonons or spin–orbit coupling", "program": "dft", "known_error": "We have no test on magnets, and in our tests on 54 other crystals with direct gaps over 1.2 eV, it missed the refractive index measured below the gap by 3% on average."}, "notes": ["Spin–orbit coupling, which is left out, splits a partly filled f shell, and may change the gap and this spectrum markedly.", "The onsets share the error of HSE06's gap. We have no test on such magnets, and in our tests on four magnetic dioxides of actinides HSE06 missed the measured gap by 0.3 eV on average.", "The remaining notes are on the crystal's structure and ground state.", "A partly filled 5f shell has several states in r²SCAN, and a calculation can end in one that is up to 0.1 eV per atom above the lowest, with another gap and another ranking of the magnetic orders.", "The ground state's moments on uranium are the spins alone, without the orbital moments that spin–orbit coupling brings. The real moments on uranium, and their order, may be quite different, or they may vanish.", "r²SCAN puts the filled 5f levels of uranium too high and the empty ones too low, so the real gap may be much wider than r²SCAN's.", "r²SCAN can choose the wrong magnetic order, or give one to a crystal that really has none."], "caution": "Some of these results are doubtful; see the notes after them.", "structure": {"cell": {"a": 9.933}, "sites": [["Ba", "8c", 0.25, 0.25, 0.25], ["Al", "4a", 0, 0, 0], ["U", "4b", 0.5, 0.5, 0.5], ["S", "24e", 0.2409, 0, 0]], "relaxed_in": "r²SCAN", "starting_structure": "a calculated one from the Alexandria database"}, "values": {"refractive_index_at_long_wavelengths": 2.59, "electronic_permittivity": 6.71, "refractive_index_at_589_nm": 3.01, "abbe_number": null, "onset_of_direct_absorption_at_1_per_μm_eV": 2.11, "onset_above_band_gap_eV": 0.5, "onset_of_direct_absorption_at_10_per_μm_eV": 2.44, "direct_absorption_at_589_nm_per_μm": 0.94, "efficiency_of_an_ideal_solar_cell_0.5_μm_thick_by_direct_absorption_percent": 16.1}, "ground_state": {"method": "r²SCAN", "program": "dft", "energy_above_hull_meV_per_atom": 31, "magnetic_order": "antiferromagnetic"}, "notes_on_the_results": {"notes": ["Every transition is moved up by 0.71 eV, which makes the least direct gap 1.89 eV, as in HSE06. The band gap in HSE06 is 1.61 eV, and without phonons nothing is absorbed between the two.", "The transition across r²SCAN's least direct gap is forbidden or nearly so: its Kane energy 2|p|²/m is under 0.01 eV. The first transition at that point whose mean Kane energy is 1 eV or more lies 2.34 eV higher.", "The polarisations' onsets lie close together: their spread, from where one reaches 1 per μm to where all do, is 0.02 eV.", "Up to 9 eV, the mean ε₂, smoothed by 0.1 eV, has peaks of 4.4 at 2.9 eV, 5.6 at 4.3 eV, 7.7 at 5.9 eV and 7.5 at 8.1 eV.", "Light of 589 nm lies above the direct gap, so the index there is the real part of a complex one, which we haven't tested and which can change fast with the wavelength. The mean index rises by 0.3360 from 656 to 486 nm, for an Abbe number of 6.0, which doesn't count, since the crystal absorbs at or near those wavelengths.", "Sunlight (AM1.5G) offers 25.2 mA/cm² above the band gap of 1.61 eV, of which a film 500 nm thick on a mirror, with no reflection at its front, absorbs 13.6 by direct transitions. With only the radiative loss of a perfect absorber with that gap, a film's efficiency would be 16.1%.", "In a magnet one shift for all transitions is crude, and those within an ion's own shell, which colour many such crystals, are missing. Its magnetic order, with its orbitals, has less symmetry than the given structure, and so adds to any difference between polarisations. Domains, or warmth, would average that part out. With uranium, spin–orbit coupling could lower the edge by anything from almost nothing to about 1.2 eV, and no value from this spectrum is corrected for that. If p, d or f levels of uranium form a band edge, spin–orbit coupling mixes them, which can brighten a weak or forbidden transition, though not one that parity forbids. r²SCAN misplaces the f levels of uranium, so the transitions from or to them are unreliable.", "The order of its spins splits polarisations that the given structure makes alike, so the spread of the onsets is unsure, and the birefringence may owe something to that order."]}, "run_times": {"this_property": ["HSE06 single point with band energies (20 atoms, 3×3×3 k-mesh, bands at 6 k-points, spin-polarised): 12 min on 16 vCPUs (Intel Xeon).", "HSE06 single point with band energies (20 atoms, 3×3×3 k-mesh, bands at 6 k-points, spin-polarised): 6.0 min on 32 vCPUs (Intel Xeon).", "PBEsol+U single point, 2 runs (20 atoms, 4 k-points, spin-polarised): 19 to 20 s each on 4 vCPUs (Intel Xeon).", "PBEsol+U search for the lowest filling of the orbitals (20 atoms, 4 k-points, spin-polarised, light settings): 11 s on 4 vCPUs (Intel Xeon).", "r²SCAN single point with independent-particle optics, 2 runs (20 atoms, 108 k-points, spin-polarised): 87 s (1 k-point for the optics, 74 empty bands) and 19 min (134 empty bands, k·p interpolation between the k-points) on 16 vCPUs (Intel Xeon).", "Together these used 12 vCPU-hours."]}}